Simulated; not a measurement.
{"formula": "LiLaHf2N4", "space_group": "Cmcm", "property": "band gap", "method": {"name": "HSE06, without phonons or spin–orbit coupling, but for the values that name the coupling", "program": "dft", "known_error": "In our tests on 27 semiconductors to which it gave under 1 eV, HSE06 missed the measured gap by 0.2 eV on average."}, "notes": ["HSE06's band edges were sought on its k-mesh, at points where the ground state's bands lie at or near their edges, and where its own levels pointed to a narrower gap. So a place that symmetry doesn't fix is usually taken from those bands, and is only rough.", "The change that spin–orbit coupling makes to the gap is from HSE06 made self-consistent with it.", "Coordinates of k are in the reciprocal axes of the conventional cell."], "values": {"band_gap_eV": 0.9, "gap_type": "indirect", "valence_top_at": "Γ", "conduction_bottom_at": "zone-boundary point k = (0, 1, 0)", "least_direct_gap_eV": 1.23, "least_direct_gap_at": "near k = (0, 0.83, 0)", "band_gap_with_spin_orbit_eV": 0.87, "least_direct_gap_with_spin_orbit_eV": 1.23}, "structure": {"cell": {"a": 3.291, "b": 10.812, "c": 11.068}, "sites": [["Li", "4c", 0, 0.1635, 0.25], ["La", "4c", 0, 0.8961, 0.25], ["Hf", "8f", 0, 0.3653, 0.5572], ["N", "4a", 0, 0, 0], ["N", "4c", 0, 0.5665, 0.25], ["N", "8f", 0, 0.261, 0.1078]], "relaxed_in": "r²SCAN", "starting_structure": "a calculated one from the Alexandria database"}, "ground_state": {"method": "r²SCAN", "program": "dft", "energy_above_hull_meV_per_atom": 0, "band_gap_eV": 0.4, "band_gap_with_spin_orbit_eV": 0.39, "magnetic_order": "none"}, "run_times": {"this_property": ["HSE06 single point with band energies, 2 runs (16 atoms): 12 s (24 k-points, bands at 1 k-point) and 18 s (96 k-points, bands at 2 k-points) on 16 vCPUs (AMD EPYC).", "HSE06+SOC single point with band energies (16 atoms, 24 k-points, bands at 1 k-point): 66 s on 16 vCPUs (AMD EPYC).", "Together these used 26 vCPU-minutes."]}}